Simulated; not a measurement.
{"formula": "CuAgZnAl", "space_group": "P4mm", "property": "orbital make-up of the electronic states", "method": {"name": "r²SCAN, with Löwdin's projections of the states", "program": "our DFT code", "known_error": "In our tests on 61 crystals, our DFT code and VASP agreed within 0.05 eV on a centre and 1 point on a share nine times in ten, but another choice of orbitals often changes a share by 10 to 60% of itself, and typically moves a centre by 0.1 eV, or by 0.3 for an early metal's d and 0.7 for a metal's p."}, "notes": ["Our DFT code projects the states on free atoms' orbitals, made orthogonal by Löwdin's method, and our own script averages over energy, so counts and shares are approximate.", "A shell's centre is the mean energy of the middle 80% of its filled states, over all its element's atoms, and its marks are the means around their 10% and 90% points. Its count includes its share of the bonds, so a formally empty shell has one too.", "In our tests against measurement (in arXiv:1505.05245 and arXiv:2007.11150), r²SCAN put the d states of Zn and Cd 1.6 to 3.2 eV too high.", "Energies are from the Fermi level, and states are counted down to −12 eV, or −17 for Zn 3d and Al 3p. A shell may have gaps between its marks, so its centre is a mean and needn't be a level. Weight in a distant band can pull a mark far out, and the centre too.", "Densities of states are of both spins, and are converged to about 5%, except beside narrow peaks and in dips. Those at the Fermi level are averaged over about 0.1 eV, so beside a steep edge they take in its tail."], "caution": "Some of these results are doubtful; see the notes after them.", "values": {"filled_shells": {"Cu 3d": {"electrons_per_atom": 9.8, "centre_eV": -4.08, "lower_mark_eV": -5.2, "upper_mark_eV": -3.1}, "Ag 4d": {"electrons_per_atom": 9.8, "centre_eV": -5.93, "lower_mark_eV": -7.3, "upper_mark_eV": -4.6}, "Zn 3d": {"electrons_per_atom": 10.0, "centre_eV": -8.04, "lower_mark_eV": -8.4, "upper_mark_eV": -7.2}, "Al 3p": {"electrons_per_atom": 2.8, "centre_eV": -4.43, "lower_mark_eV": -8.5, "upper_mark_eV": -1.0}}, "states_at_the_fermi_level_per_eV_per_atom": 0.19, "mean_states_per_eV_per_atom_in_ranges_from_the_fermi_level": {"−1.5 to 0 eV": 0.23, "−0.3 to 0 eV": 0.2, "0 to 0.3 eV": 0.19, "0 to 1.5 eV": 0.24}, "shares_at_the_fermi_level_percent": {"Al 3p": 31, "Cu 3d": 6, "Ag 4d": 5, "Zn 3d": 1, "the rest": 58}, "states_at_the_fermi_level_per_eV_per_atom_of_its_element": {"Cu 3d": 0.046, "Ag 4d": 0.035, "Zn 3d": 0.004, "Al 3p": 0.24}}, "structure": {"cell": {"a": 2.957, "c": 6.504}, "sites": [["Cu", "1a", 0, 0, 0], ["Ag", "1a", 0, 0, 0.5034], ["Zn", "1b", 0.5, 0.5, 0.7784], ["Al", "1b", 0.5, 0.5, 0.2225]], "relaxed_in": "r²SCAN", "starting_structure": "a calculated one from the Alexandria database"}, "ground_state": {"method": "r²SCAN", "program": "our DFT code", "energy_above_hull_meV_per_atom": 50, "magnetic_order": "none"}, "notes_on_the_results": {"notes": ["Within 1.5 eV of the Fermi level the density of states, per eV and atom and averaged over about 0.1 eV, is highest (0.35) at the upper end of that range. Within 1.5 eV of the Fermi level it is lowest (0.17) at +0.45 eV.", "The rest of the states lies in shells that aren't named, such as most elements' outer s, or in no orbital, as between the atoms. At the Fermi level it is so large that the named shells are a poor description. Most metals' empty p shells aren't projected on, so their neighbours' counts and shares take in part of that weight."]}, "run_times": {"this_property": ["Our DFT code, r²SCAN single point with density of states (4 atoms, 864 k-points, 4,840-point k-mesh for the density of states): 38 s on 4 vCPUs (AMD EPYC)."]}}